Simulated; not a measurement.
{"formula": "BeTe", "space_group": "F-43m", "property": "relaxed structure and ground state", "method": {"name": "r²SCANh", "program": "dft", "in_general": "The crystal is relaxed with density functional theory in a plane-wave PAW code, using r²SCANh, a hybrid of r²SCAN with a tenth of exact exchange, with spin. DFT starts from a learned potential's guess (PET-MAD or PET-OMat) where that lies near the starting structure, and from the starting structure too where the guess goes far. A few collinear magnetic orders are tried wherever a moment survives, and the relaxation keeps the starting symmetry unless such an order lowers it. All this is at 0 K, for perfectly ordered crystals, without zero-point energy, spin–orbit coupling, a Hubbard U or long-range dispersion forces. Here r²SCAN relaxes each crystal first and searches its magnetic orders. r²SCANh then relaxes it again on a coarser k-mesh, and its energy is corrected to the usual mesh by the change that r²SCAN shows between the two. That leaves an error of about 2 meV per atom in an insulator, and up to 20 in a metal. Where both functionals give a crystal no moments and a gap of over 0.15 eV, and r²SCAN shows that the coarser mesh displaces its structure, that is corrected in the same way.", "caveats": ["Spin–orbit coupling, which is left out, may narrow this gap. In our tests on 257 tellurides, pooled over methods from PBE and r²SCAN to hybrids and G₀W₀, it took 0.2 eV off the gap in the median, and up to 0.6."]}, "structure": {"cell": {"a": 5.648}, "sites": [["Be", "4a", 0, 0, 0], ["Te", "4c", 0.25, 0.25, 0.25]], "relaxed_in": "r²SCANh", "starting_structure": "a calculated one from the Materials Project", "before_relaxation": {"space_group": "F-43m", "cell": {"a": 5.663}, "sites": [["Be", "4a", 0, 0, 0], ["Te", "4c", 0.25, 0.25, 0.25]]}}, "values": {"volume_Å3_per_atom": 22.52, "density_g_per_cm3": 5.04, "formation_energy_eV_per_atom": -0.503, "band_gap_eV": 2.83, "least_direct_gap_eV": 4.57, "magnetic_order": "none"}, "notes_on_the_results": {"notes": ["Relaxed BeTe: space group F-43m, 2 atoms in the primitive cell, 22.52 Å³ per atom, 5.04 g/cm³", "Neighbours: Be has 4 Te at 2.45 Å [BeTe₄ tetrahedron]. Te has 4 Be at 2.45 Å. The shortest Be–Be distance is 3.99 Å.", "Formation energy: −0.503 eV per atom, from hcp Be (space group P6_3/mmc) and trigonal Te (space group P3_121).", "Magnetism: no moments.", "r²SCAN had relaxed the crystal to 22.64 Å³ per atom.", "Band gap (r²SCANh): 2.83 eV, indirect, from Γ to X. The least direct gap is 4.57 eV, at Γ. Spin–orbit coupling, which is left out, may narrow this gap. In our tests on 257 tellurides, pooled over methods from PBE and r²SCAN to hybrids and G₀W₀, it took 0.2 eV off the gap in the median, and up to 0.6. On this structure r²SCAN's gap is 2.36 eV, and its least direct gap is 4.04 eV."]}, "run_times": {"this_calculation": ["r²SCAN single point, 4 runs (2 atoms): from 1 s (9×9×9 k-mesh) to 4 s (5×5×5 k-mesh) on 4 vCPUs, summing to 11 s.", "r²SCAN relaxation (2 atoms, 6×6×6 k-mesh, 3 steps): 2 s on 4 vCPUs (Intel Xeon 6975P-C).", "r²SCANh relaxation (2 atoms, 5×5×5 k-mesh, 3 steps): 95 s on 16 vCPUs (Intel Xeon).", "r²SCAN single point with band energies, 2 runs (2 atoms, 6×6×6 k-mesh): 1 s (bands at 11 k-points) and 5 s (bands at 68 k-points) on 4 vCPUs (Intel Xeon).", "r²SCANh single point (2 atoms, 6×6×6 k-mesh): 7 s on 16 vCPUs (AMD EPYC).", "Together these used 28 vCPU-minutes."]}}